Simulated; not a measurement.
{"formula": "BiPdTe", "space_group": "Pmn2_1", "property": "band gap", "method": {"name": "HSE06, without phonons or spin–orbit coupling", "program": "dft", "known_error": "In our tests HSE06 closed several narrow gaps, of up to 0.3 eV, and an optical one of 0.75 eV. A zero can also be false where the real crystal has a lower symmetry."}, "notes": ["The calculation keeps the crystal's symmetry, so it could miss a gap that needs orbitals or charges to order, or atoms to pair."], "values": {"band_gap_eV": 0.0, "band_gap_with_spin_orbit_eV": null}, "measured": ["Measured on BiPdTe (C2): band gap 0 eV (a metal, no gap)."], "structure": {"cell": {"a": 4.22, "b": 5.5, "c": 6.698}, "sites": [["Bi", "2a", 0, 0.026, 0], ["Pd", "2a", 0, 0.2597, 0.3652], ["Te", "2a", 0, 0.4631, 0.7324]], "relaxed_in": "r²SCAN+rVV10", "starting_structure": "a calculated one from the Alexandria database"}, "ground_state": {"method": "r²SCAN+rVV10", "program": "dft", "energy_above_hull_meV_per_atom": 19, "band_gap_eV": 0.0, "band_gap_with_spin_orbit_eV": 0.0, "magnetic_order": "none"}, "notes_on_the_results": {"notes": ["HSE06 with spin–orbit coupling wasn't run, since so plain a metal would have no gap with it either.", "The remaining notes are on the crystal's structure and ground state.", "The crystal lies 19 meV per atom above another structure of this formula, one from the Materials Project in space group P2_13."]}, "run_times": {"this_property": ["HSE06 single point with band energies (6 atoms, 96 k-points, bands at 7 k-points): 30 s on 16 vCPUs (AMD EPYC).", "HSE06 single point (6 atoms, 96 k-points): 22 s on 16 vCPUs (Intel Xeon).", "Together these used 14 vCPU-minutes."]}}